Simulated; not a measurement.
{"formula": "Ba3Mo2O6N2", "space_group": "R-3m", "property": "spin–orbit splittings at the band edges", "method": {"name": "r²SCAN with spin–orbit coupling", "program": "dft", "known_error": "In our tests on 11 semiconductors with no atom heavier than tellurium, r²SCAN's split-off energies were typically 5% under the measured ones (in Carrier and Wei, arXiv:cond-mat/0403409), while its gaps are usually too narrow, and its spin splittings have had only one test against measurement (Sakano et al., arXiv:1205.3005)."}, "notes": ["The bands, and so the gap, were made self-consistent with spin–orbit coupling, with no atom moved.", "The crystal has an inversion, which with time reversal keeps every level twofold, so no band's spins are split.", "Coordinates of k are in the reciprocal axes of the conventional cell.", "The remaining notes are on the crystal's structure and ground state.", "In a wide-gap oxide of Ti, V, Nb, Ta, Mo or W, the gap in r²SCAN is typically 0 to 15% below the measured edge of absorption, by our tests."], "caution": "The crystal's structure or ground state is in some doubt; see the notes after the results.", "structure": {"cell": {"a": 5.99, "c": 21.422}, "sites": [["Ba", "3a", 0, 0, 0], ["Ba", "6c", 0, 0, 0.2016], ["Mo", "6c", 0, 0, 0.4068], ["O", "18h", 0.167, 0.833, 0.1017], ["N", "6c", 0, 0, 0.3263]], "relaxed_in": "r²SCAN", "starting_structure": "a calculated one from the Materials Project"}, "values": {"r²SCAN_gap_without_the_coupling_eV": 3.45, "r²SCAN_gap_with_the_coupling_eV": 3.43, "valence_top_at": "zone-boundary point k = (0, 0, 1.5)", "conduction_bottom_at": "zone-boundary point k = (0.5, 0, 0.5)", "valence_spin_splitting_meV": 0, "valence_spin_splitting_coefficient_α_eV_Å": 0, "conduction_spin_splitting_meV": 0, "conduction_spin_splitting_coefficient_α_eV_Å": 0}, "ground_state": {"method": "r²SCAN", "program": "dft", "energy_above_hull_meV_per_atom": 9, "magnetic_order": "none"}, "notes_on_the_results": {"notes": ["Without the coupling, neither edge is a threefold level that lies clear of the other bands, so no split-off energy is given.", "The remaining notes are on the crystal's structure and ground state.", "The crystal lies 9 meV per atom above another structure of this formula, one from our own calculations in space group C2."]}, "run_times": {"this_property": ["r²SCAN+SOC single point with band energies (13 atoms, 50 k-points, with a search for the band edges over many further k-points): 10 s on 16 vCPUs (AMD EPYC)."]}}